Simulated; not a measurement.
{"formula": "Y3ZnAl", "space_group": "Cmcm", "property": "orbital make-up of the electronic states", "method": {"name": "r²SCAN, with Löwdin's projections of the states", "program": "our DFT code", "known_error": "In our tests on 61 crystals, our DFT code and VASP agreed within 0.05 eV on a centre and 1 point on a share nine times in ten, but another choice of orbitals often changes a share by 10 to 60% of itself, and typically moves a centre by 0.1 eV, or by 0.3 for an early metal's d and 0.7 for a metal's p."}, "notes": ["Our DFT code projects the states on free atoms' orbitals, made orthogonal by Löwdin's method, and our own script averages over energy, so counts and shares are approximate."], "caution": "The crystal's structure or ground state is in some doubt; see the notes after the results.", "structure": {"cell": {"a": 5.074, "b": 19.58, "c": 5.111}, "sites": [["Y", "4c", 0, 0.0661, 0.25], ["Y", "4c", 0, 0.2496, 0.25], ["Y", "4c", 0, 0.4328, 0.25], ["Zn", "4c", 0, 0.6582, 0.25], ["Al", "4c", 0, 0.8409, 0.25]], "relaxed_in": "r²SCAN", "starting_structure": "a calculated one from the Alexandria database"}, "values": {"filled_shells": null, "shares_at_the_fermi_level_percent": null}, "ground_state": {"method": "r²SCAN", "program": "our DFT code", "energy_above_hull_meV_per_atom": 27, "magnetic_order": "antiferromagnetic"}, "notes_on_the_results": {"notes": ["A run for this analysis departs from the ground state's: a moment differs by 0.27 μB. So one of the two isn't converged, or they are in different states. For that reason its figures, which follow, don't count as the crystal's values. Filled states per atom, of the shells that this analysis covers, with their centre, and in brackets their mean energies around the 10% and the 90% mark: Y 4d, 2.2 electrons at −1.46 eV (−4.29 to −0.24); Zn 3d, 9.9 electrons at −7.21 eV (−7.25 to −7.18); Al 3p, 2.5 electrons at −1.79 eV (−4.15 to −0.49). Energies are from the Fermi level, and states are counted down to −17 eV. A shell may have gaps between its marks, and a little weight in a distant band can pull either one far out. The d shell of Y is wide enough to take in part of its neighbours' states, so its count can be too high.", "A run for this analysis departs from the ground state's: a moment differs by 0.27 μB. So one of the two isn't converged, or they are in different states. For that reason its figures, which follow, don't count as the crystal's values. States at the Fermi level, per eV and per atom of each element: Y 4d 0.786, Zn 3d 0.011 and Al 3p 0.304. So the states there are 75% Y 4d, 10% Al 3p and 15% in other orbitals. The d shell of Y is wide enough to take in part of its neighbours' states, so its share can be too high. All the states, of both spins, per eV and atom: 0.626 at the Fermi level. Below it they average 0.779 over 0.3 eV and 0.776 over 1.5 eV, and above it 0.906 and 0.828. Within 1.5 eV of the Fermi level, and averaged over about 0.1 eV, that density is highest (1.46) at +1.45 eV. It is lowest (0.47) at +0.65 eV.", "The remaining notes are on the crystal's structure and ground state.", "Only some starts reach its moments, and DFT often gives such a metal moments that the real one lacks, so this one's may not be real.", "Against the structure on which the magnetic orders were first compared, the lowest one's relaxation strains the crystal by up to 1.8% and shifts atoms by up to 0.07 Å."]}, "run_times": {"this_property": ["Our DFT code, r²SCAN single point with density of states, 4 runs (20 atoms, 637-point k-mesh for the density of states, spin-polarised): from 4.0 min (112 k-points) to 7.5 min (396 k-points) on 16 vCPUs (AMD EPYC), summing to 23 min."]}}